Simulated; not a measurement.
{"formula": "HoMo6Se8", "space_group": "R-3", "property": "surface energy and work function", "of": {"face": "(0 1 -1 2)", "termination": "Se, with Se at 0.09 Å and Mo at 0.90 Å beneath it as cut"}, "method": {"name": "r²SCAN on a slab", "program": "our DFT code", "known_error": "In our r²SCAN tests, work functions were 0.2 eV too low on average and up to 0.7 (37 faces of 16 crystals), and five elements' mean surface energies within 21% of measurement; compounds' are untested."}, "notes": ["The surface stress is rough: in our test on one face of a metal, it went from 0.8 to 1.9 N/m with the mesh and the thickness.", "The cut isn't flat, but goes round some atoms.", "The cut breaks 6.2 Ho–Se (2.79 to 3.09 Å) and 6.2 Mo–Se (2.75 Å) bonds per nm², for the two new faces together.", "The slab is bare and stoichiometric. A learned potential (PET-OMat) chose its cut and starting positions, from which r²SCAN relaxed it. A reconstruction may have been missed, and no other thickness was tried.", "The remaining notes are on the crystal's structure and ground state.", "Ho is calculated as trivalent, with its 4f electrons held in the core, so their moment and levels are left out. Its PAW file is pslibrary's, regenerated with an added f projector that was set by agreement with VASP."], "structure": {"cell": {"a": 9.499, "c": 11.794}, "sites": [["Ho", "3a", 0, 0, 0], ["Mo", "18f", 0.0177, 0.1697, 0.4061], ["Se", "6c", 0, 0, 0.2363], ["Se", "18f", 0.0062, 0.6265, 0.7485]], "relaxed_in": "r²SCAN", "starting_structure": "a calculated one from the Materials Project", "slab": {"atoms": 45, "thickness_A": 14.4, "surface_cell": {"a": 6.75, "b": 9.5, "gamma": 90.0}}}, "values": {"surface_energy_J_per_m2": 0.58, "work_function_eV": 5.1, "tensile_surface_stress_averaged_over_directions_N_per_m": 1.0, "outer_atoms_move_out_from_slab_middle_A": {"Se": 0.14}}, "ground_state": {"method": "r²SCAN", "program": "our DFT code", "energy_above_hull_meV_per_atom": 19, "magnetic_order_without_4f_moments": "none"}, "notes_on_the_results": {"notes": ["The remaining notes are on the crystal's structure and ground state.", "The ground state's Fermi level lies about 0.2 eV below a gap of about 1.0 eV, with 1 hole between them for every 15 atoms."]}, "run_times": {"this_property": ["The learned potential PET-OMat, first guess at the structure, which DFT may not use (15 atoms): 10 s on 4 vCPUs (AMD EPYC).", "The learned potential PET-OMat, screening and relaxations of candidate slabs, 3 runs (at most 112 atoms): from 82 s (1 face) to 5.7 min (15 faces) on 16 vCPUs (AMD EPYC), summing to 9.0 min.", "Our DFT code, r²SCAN relaxation in a fixed cell, 3 runs (cell with vacuum): from 19 min (45 atoms, 24 k-points, 6 steps) to 22 min (60 atoms, 18 k-points, 6 steps) on 16 vCPUs, summing to 63 min.", "Our DFT code, r²SCAN single point, 6 runs: from 2.0 min (15 atoms, 756 k-points) to 11 min (60 atoms, 45 k-points, cell with vacuum) on 16 vCPUs, summing to 39 min.", "Together these used 29 vCPU-hours.", "These runs were for 3 cuts of its faces together."]}}